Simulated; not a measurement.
{"material": "amorphous SiO₂/largely crystalline HfO₂ with an oxide layer of Sr, at 10.9×10¹⁴ cations/cm²", "family": "thinner and thicker dipole layers between amorphous silica and largely crystalline hafnia", "design": {"dopant": "Sr", "codopant": null, "share": 50, "cations": 12}, "added_cations_1e14_per_cm2": {"Sr": 10.88}, "method": "Learned potentials made this structure. NEP89 quenched the two films, and PET-MAD relaxed them, and then, with every mass set to 25 u, melted the middle of the stack at 5000 K, held it at 3200 K for 4.5 ps, cooled it to 1400 K in 9 ps and then to 100 K, and relaxed it. r²SCAN at 500 eV (PAW, Γ point, dipole correction) then relaxed it for up to 12 steps, towards 0.12 eV/Å. Atoms tagged 0 stayed where the potentials put them, and those tagged 2 moved as one body. The undoped stacks' and crystalline oxides' values were calculated beforehand in the DFT code, with the same PAW files. A threshold shift is the vacuum step of a blank, which is the same stack with a layer of HfO₂, less this stack's. The blank's layer has as many cations as this one. What HSE06 adds to the blank is taken from a blank with eight. No cell was tested for whether bonds still join the silica to the hafnia.", "check_against_measurements": "At this dose the method failed its check. With La, Al and Y, mean shifts from the blank were 0.37 V off, where predicting no shift gives 0.29, though the three came out in the measured order. From the stack with no layer, which wasn't the check's zero, they were 0.20 V off. The measured values were interpolated or scaled from other doses, and the other elements and quantities are unchecked at this one. Measured with Sr alone, in other stacks: the most negative of five caps of unknown dose (Kirsch et al., Applied Physics Letters, 2008), whose shifts were 0.25 to 0.6 V in size (Sivasubramani et al., VLSI Symposium 2007).", "limits": "There is no silicon channel, gate metal or fixed charge, and the layer was put at the interface by hand. The potentials have no explicit long-range electrostatics. PET-MAD's energies favour large dipoles more than r²SCAN's do, so it probably exaggerates differences between layers. The slab's free faces can set its gap. The melt's height is fixed by an assumed volume for each oxide, which the added thickness mostly repeats.", "note": "This is one small glass. Its step scatters from glass to glass by 0.6 to 1.2 V, depending on the layer, so only the mean of many is a prediction. A state's shares are as the DFT code divides it among the atoms, and another division would give other shares.", "zero_of_the_shifts": "The blank only adds HfO₂ to HfO₂, which should shift nothing, yet its vacuum step lies 0.41 ± 0.05 V from that of the stack with no layer, for an unknown cause. So the zero of these shifts is unsure by about that much, and those from the blank were mostly more negative than the measured ones.", "threshold_shift_of_all_cells_V": {"mean": -1.608, "standard_error": 0.092, "cells": 128, "mean_from_the_stack_with_no_layer": -1.198}, "r2SCAN": {"vacuum_step_hafnia_less_silica_eV": 0.029, "slab_gap_eV": 3.692, "highest_filled_state_shares": {"Si": 0.0, "O": 0.93, "Hf": 0.04, "Sr": 0.03}, "lowest_empty_state_shares": {"Si": 0.12, "O": 0.6, "Hf": 0.06, "Sr": 0.22}, "threshold_shift_V": -1.881, "largest_force_left_eV_per_angstrom": 0.514, "dopants": {"Sr": {"effective_coordination_number": 5.08, "oxygen_bond_angstrom": 2.503, "share_of_its_oxygens_on_Si": 0.52, "share_of_its_oxygens_on_Hf": 0.57}}, "Si_O_Si_bridges": 40, "oxygens_on_one_Si": 16, "O_O_bonds": 0}, "structure_from_the_learned_potentials": {"cell_angstrom": [10.5, 10.5, 30.0], "elements": "Si O O O O O O Si O Si O O Si O Si Si O O O O O O O Si O Si Si Si O Si O O Si O Si O O O Si Si O O O O O O Si Si O O O O O O Si Si O O O O O Si Si O O O O Si O Si O Si Hf O O Hf O O Hf Hf Hf O O Hf O O Hf O O O O O O Hf Hf O O Hf O O O O O O O O Hf O O Hf O O Hf Hf O O Hf O O O O O O Hf O Hf O O O Hf O O O Hf Hf Hf Hf O O O O O Hf Hf Sr Sr O Sr O Sr Sr O Sr Sr O Sr O O O O Sr O O O Sr Sr O Sr", "tags": "111010101010111010011001010101100011111010010110000111001101001101000001211112221112221121212212111211121112221221221211222121111212212121212222111111111111111111111111", "positions_angstrom": [[7.001, 5.609, 14.59], [0.308, 9.77, 11.788], [1.438, 5.15, 10.683], [4.388, 4.452, 5.931], [1.907, 7.514, 11.775], [7.135, 4.186, 5.864], [2.58, 3.123, 11.553], [8.097, 5.47, 6.24], [5.172, 2.942, 11.15], [2.338, 1.19, 5.676], [7.474, 3.836, 10.006], [5.652, 2.505, 7.309], [4.582, 7.735, 9.359], [9.295, 8.325, 8.955], [0.773, 3.249, 15.465], [0.326, 8.301, 8.301], [7.649, 1.942, 11.862], [5.387, 7.601, 7.909], [7.51, 8.94, 6.842], [3.7, 0.83, 11.943], [3.756, 5.873, 12.107], [2.685, 3.723, 7.644], [7.8, 0.941, 7.433], [1.202, 3.524, 10.808], [9.202, 10.196, 5.287], [6.708, 2.606, 10.78], [0.176, 9.542, 5.618], [2.607, 6.256, 10.966], [9.549, 5.746, 5.539], [3.74, 2.117, 11.036], [5.941, 5.828, 15.744], [5.148, 8.707, 5.647], [6.307, 1.23, 8.08], [0.181, 9.492, 7.233], [0.681, 8.362, 11.13], [7.846, 8.929, 11.138], [1.23, 8.58, 9.582], [9.886, 7.331, 11.243], [7.377, 5.124, 8.994], [5.132, 10.328, 5.903], [8.406, 6.458, 14.42], [1.743, 5.409, 5.703], [5.978, 4.854, 8.145], [3.338, 6.637, 9.562], [0.517, 6.892, 7.51], [3.454, 1.895, 9.417], [5.117, 6.824, 12.24], [0.481, 6.482, 5.936], [0.49, 7.967, 5.151], [2.345, 2.781, 5.218], [3.814, 0.568, 5.358], [5.498, 7.257, 10.731], [4.21, 9.213, 9.669], [9.836, 2.582, 14.936], [2.765, 4.144, 6.073], [6.256, 7.944, 6.578], [7.736, 6.395, 9.948], [4.759, 8.223, 13.044], [8.501, 5.274, 7.815], [6.537, 1.34, 9.662], [6.557, 0.323, 5.241], [7.849, 10.387, 6.171], [4.699, 8.834, 14.672], [3.731, 7.826, 15.467], [1.267, 0.123, 5.046], [1.01, 2.708, 9.356], [5.297, 0.058, 7.529], [2.272, 2.344, 8.389], [1.971, 1.234, 7.259], [5.749, 4.013, 6.755], [7.004, 6.656, 5.96], [8.57, 7.76, 10.307], [9.95, 2.236, 24.519], [4.117, 2.393, 19.821], [9.526, 2.673, 19.562], [0.588, 5.896, 20.815], [9.982, 0.263, 20.477], [3.552, 3.985, 24.945], [2.11, 7.484, 23.424], [4.7, 5.734, 24.511], [5.744, 5.866, 20.764], [4.73, 7.616, 20.948], [1.609, 1.707, 19.089], [9.948, 5.736, 24.527], [5.95, 5.734, 22.927], [5.992, 0.483, 24.893], [0.61, 2.083, 20.728], [1.43, 3.968, 21.157], [8.8, 7.487, 24.954], [1.9, 7.463, 21.268], [8.804, 0.492, 24.953], [1.967, 0.491, 21.316], [8.801, 3.984, 24.949], [4.699, 9.231, 24.517], [0.823, 9.243, 20.794], [0.7, 9.229, 22.942], [4.684, 0.332, 21.142], [8.361, 0.901, 19.359], [1.095, 5.601, 18.907], [0.743, 3.987, 24.892], [7.595, 9.287, 19.161], [10.43, 2.992, 11.576], [3.865, 3.66, 16.341], [3.228, 9.232, 23.13], [10.029, 7.784, 20.425], [8.648, 0.917, 17.27], [9.712, 4.565, 18.382], [8.479, 2.237, 23.13], [0.744, 0.486, 24.892], [7.365, 7.486, 23.42], [6.672, 1.871, 19.024], [3.552, 7.484, 24.944], [9.951, 9.235, 24.529], [5.891, 9.224, 20.737], [8.478, 9.238, 23.143], [3.224, 5.734, 23.128], [8.019, 2.47, 15.94], [0.706, 2.235, 22.936], [6.76, 6.189, 19.064], [6.091, 1.812, 15.933], [0.698, 5.739, 22.94], [3.231, 2.233, 23.135], [5.993, 3.991, 24.892], [5.788, 2.134, 20.828], [3.552, 0.482, 24.948], [4.021, 1.755, 15.825], [6.608, 3.979, 21.229], [1.04, 4.655, 14.68], [4.336, 5.28, 19.512], [7.366, 0.487, 23.425], [3.64, 0.871, 17.454], [8.477, 5.737, 23.139], [5.992, 7.48, 24.888], [8.338, 7.32, 19.417], [7.363, 3.987, 23.42], [3.351, 0.51, 19.552], [4.699, 2.234, 24.524], [7.274, 7.503, 21.269], [5.953, 2.24, 22.941], [0.554, 3.591, 17.052], [0.742, 7.486, 24.902], [5.953, 9.23, 22.935], [2.114, 3.984, 23.419], [2.115, 0.483, 23.421], [3.663, 5.503, 14.787], [5.864, 4.367, 17.725], [7.257, 0.568, 21.222], [2.672, 3.798, 18.57], [6.275, 9.029, 15.017], [3.316, 7.452, 19.024], [0.0, 6.9, 15.784], [9.252, 5.366, 20.191], [8.483, 8.86, 13.782], [5.57, 9.95, 11.347], [6.158, 5.95, 13.112], [0.712, 0.334, 17.102], [1.842, 9.453, 19.084], [4.739, 9.477, 19.029], [8.189, 3.837, 17.262], [0.068, 9.202, 15.12], [1.815, 10.481, 13.583], [9.229, 6.469, 17.752], [7.44, 4.015, 14.531], [4.017, 10.358, 14.706], [9.445, 0.94, 10.519], [6.186, 10.118, 17.218], [1.872, 1.994, 15.265], [9.336, 4.343, 13.097]]}, "structure_after_r2SCAN": {"cell_angstrom": [10.5, 10.5, 30.0], "elements": "Si O O O O O O Si O Si O O Si O Si Si O O O O O O O Si O Si Si Si O Si O O Si O Si O O O Si Si O O O O O O Si Si O O O O O O Si Si O O O O O Si Si O O O O Si O Si O Si Hf O O Hf O O Hf Hf Hf O O Hf O O Hf O O O O O O Hf Hf O O Hf O O O O O O O O Hf O O Hf O O Hf Hf O O Hf O O O O O O Hf O Hf O O O Hf O O O Hf Hf Hf Hf O O O O O Hf Hf Sr Sr O Sr O Sr Sr O Sr Sr O Sr O O O O Sr O O O Sr Sr O Sr", "tags": "111010101010111010011001010101100011111010010110000111001101001101000001211112221112221121212212111211121112221221221211222121111212212121212222111111111111111111111111", "positions_angstrom": [[7.281, 5.491, 14.201], [0.345, 9.694, 11.774], [1.489, 5.089, 10.604], [4.388, 4.452, 5.931], [1.96, 7.433, 11.727], [7.135, 4.186, 5.864], [2.47, 2.968, 11.526], [8.097, 5.47, 6.24], [5.135, 3.06, 11.093], [2.338, 1.19, 5.676], [7.479, 3.758, 9.969], [5.652, 2.505, 7.309], [4.603, 7.765, 9.348], [9.312, 8.29, 8.971], [1.229, 3.209, 15.079], [0.326, 8.301, 8.301], [7.496, 1.78, 11.852], [5.387, 7.601, 7.909], [7.51, 8.94, 6.842], [3.887, 0.875, 11.915], [3.829, 5.723, 11.903], [2.685, 3.723, 7.644], [7.8, 0.941, 7.433], [1.159, 3.478, 10.731], [9.202, 10.196, 5.287], [6.658, 2.58, 10.78], [0.176, 9.542, 5.618], [2.657, 6.203, 10.861], [9.549, 5.746, 5.539], [3.766, 2.141, 10.994], [6.282, 5.595, 15.418], [5.148, 8.707, 5.647], [6.307, 1.23, 8.08], [0.181, 9.492, 7.233], [0.738, 8.308, 11.097], [7.926, 8.86, 11.178], [1.261, 8.566, 9.558], [9.971, 7.245, 11.207], [7.389, 5.081, 9.006], [5.132, 10.328, 5.903], [8.528, 6.508, 13.977], [1.743, 5.409, 5.703], [5.978, 4.854, 8.145], [3.338, 6.675, 9.471], [0.517, 6.892, 7.51], [3.461, 1.903, 9.391], [5.207, 6.643, 12.064], [0.481, 6.482, 5.936], [0.49, 7.967, 5.151], [2.345, 2.781, 5.218], [3.814, 0.568, 5.358], [5.566, 7.177, 10.6], [4.28, 9.233, 9.763], [10.313, 2.567, 14.497], [2.765, 4.144, 6.073], [6.256, 7.944, 6.578], [7.802, 6.323, 9.975], [4.794, 7.935, 12.995], [8.501, 5.274, 7.815], [6.457, 1.327, 9.656], [6.557, 0.323, 5.241], [7.849, 10.387, 6.171], [4.855, 8.609, 14.592], [3.894, 7.643, 15.522], [1.267, 0.123, 5.046], [0.978, 2.659, 9.305], [5.297, 0.058, 7.529], [2.272, 2.344, 8.389], [1.971, 1.234, 7.259], [5.749, 4.013, 6.755], [7.004, 6.656, 5.96], [8.62, 7.694, 10.329], [10.439, 2.228, 24.004], [4.627, 2.389, 19.313], [9.997, 2.657, 19.052], [1.09, 5.909, 20.284], [10.471, 0.243, 19.921], [4.041, 3.977, 24.431], [2.598, 7.476, 22.909], [5.189, 5.726, 23.997], [6.25, 5.857, 20.276], [5.235, 7.607, 20.457], [2.114, 1.714, 18.635], [10.437, 5.728, 24.012], [6.439, 5.726, 22.412], [6.481, 0.475, 24.378], [1.066, 2.069, 20.236], [1.89, 3.967, 20.587], [9.289, 7.479, 24.439], [2.399, 7.463, 20.734], [9.292, 0.484, 24.439], [2.447, 0.47, 20.81], [9.29, 3.976, 24.434], [5.188, 9.223, 24.002], [1.304, 9.221, 20.28], [1.188, 9.221, 22.427], [5.176, 0.333, 20.676], [8.826, 0.897, 18.861], [1.596, 5.693, 18.331], [1.232, 3.979, 24.377], [8.088, 9.275, 18.657], [10.312, 3.124, 11.452], [4.307, 3.519, 15.986], [3.716, 9.224, 22.615], [10.524, 7.78, 19.856], [9.052, 0.895, 16.752], [10.142, 4.558, 17.87], [8.968, 2.229, 22.615], [1.232, 0.478, 24.377], [7.854, 7.478, 22.905], [7.135, 1.856, 18.518], [4.04, 7.476, 24.43], [10.44, 9.227, 24.014], [6.39, 9.21, 20.256], [8.967, 9.23, 22.628], [3.713, 5.726, 22.614], [8.46, 2.458, 15.413], [1.195, 2.227, 22.422], [7.266, 6.114, 18.564], [6.536, 1.726, 15.353], [1.187, 5.731, 22.425], [3.719, 2.225, 22.62], [6.482, 3.983, 24.377], [6.273, 2.118, 20.342], [4.041, 0.474, 24.433], [4.463, 1.67, 15.369], [7.105, 3.959, 20.712], [1.536, 4.66, 14.394], [4.804, 5.269, 19.079], [7.855, 0.479, 22.911], [4.184, 0.82, 17.017], [8.966, 5.729, 22.624], [6.48, 7.472, 24.373], [8.81, 7.305, 18.883], [7.852, 3.979, 22.905], [3.841, 0.504, 19.098], [5.188, 2.226, 24.01], [7.773, 7.489, 20.749], [6.442, 2.232, 22.427], [0.998, 3.495, 16.668], [1.231, 7.478, 24.387], [6.442, 9.222, 22.42], [2.603, 3.976, 22.904], [2.604, 0.475, 22.906], [4.042, 5.328, 14.531], [6.313, 4.184, 17.398], [7.759, 0.571, 20.71], [3.117, 3.812, 18.17], [6.45, 8.793, 14.858], [3.855, 7.455, 18.53], [1.137, 7.157, 15.938], [9.755, 5.364, 19.675], [8.836, 8.801, 13.862], [5.686, 9.888, 11.525], [6.254, 5.697, 12.823], [1.115, 0.437, 16.772], [2.313, 9.446, 18.563], [5.221, 9.47, 18.583], [8.627, 3.791, 16.773], [0.573, 9.198, 14.981], [2.047, 10.443, 13.375], [9.724, 6.471, 17.226], [7.926, 3.992, 14.061], [4.242, 10.134, 14.438], [9.41, 0.95, 10.677], [6.631, 10.18, 16.824], [2.323, 1.966, 14.871], [9.962, 4.854, 12.957]]}, "run_times": ["melt and quench of 2 cells with the learned potential PET-MAD, 64 runs (168 atoms): 3,206 to 5,577 s each on 4 vCPUs (AMD EPYC, Intel Xeon).", "r²SCAN relaxation, 128 runs (168 atoms): 98 to 1,326 s each on 16 vCPUs (AMD EPYC, Intel Xeon).", "HSE06 single point, 4 runs (168 atoms): 426 to 1,154 s each on 16 vCPUs (AMD EPYC, Intel Xeon)."]}